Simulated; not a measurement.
{"formula": "TaRuSb", "space_group": "F-43m", "property": "point defect", "of": {"defect": "Ta vacancy"}, "method": {"name": "HSE06 supercell at one k-point, with the atoms held where r²SCAN left them after a search in PBEsol, and corrected for its size", "program": "VASP 6.6.1, with our DFT code for the band gap and the permittivities, and pydefect 0.10.1 for the correction", "known_error": "This sort of defect wasn't checked systematically, but donors' levels deeper than 0.1 eV were 0.3 eV from measured ones on average, and anion vacancies' 0.5 eV."}, "notes": ["Each charge's spin was chosen in PBEsol, at a k-point that splits degenerate levels, so a higher one may be the true one."], "caution": "Some of these results are doubtful; see the notes after them.", "structure": {"cell": {"a": 6.153}, "sites": [["Ta", "4a", 0, 0, 0], ["Ru", "4c", 0.25, 0.25, 0.25], ["Sb", "4b", 0.5, 0.5, 0.5]], "relaxed_in": "r²SCAN", "starting_structure": "a calculated one from the Materials Project"}, "values": {"host_band_gap_eV": 1.29, "stable_charges": null, "transition_levels": [{"charges": "+1/-2", "above_valence_band_eV": 0.69, "below_conduction_band_eV": 0.61}, {"charges": "-2/-3", "above_valence_band_eV": 0.88, "below_conduction_band_eV": 0.42}]}, "ground_state": {"method": "r²SCAN", "program": "our DFT code", "energy_above_hull_meV_per_atom": 0, "magnetic_order": "none"}, "notes_on_the_results": {"notes": ["Charges from +3 to −3 were calculated, in a supercell of 48 atoms whose images lie 10.7 Å apart. There, at one mean-value k-point, away from Γ, VASP relaxed 17 defect structures with PBEsol, and then, with r²SCAN, the best at each charge that the defect held. A relaxation stops, often at its first step in the second functional, once it is predicted to gain under 4 meV more in the first or 8 meV in the second, and that gain is counted. One that runs out of steps may have up to 50 meV left. The size correction (after Kumagai and Oba) uses a static permittivity of 30.", "VASP then ran HSE06 on five of the defect's structures and on the perfect cell, with the atoms held. Those are the states that were stable in r²SCAN or might become so, and the hybrid hasn't tested any other charge. The valence-band top is the perfect cell's highest level, moved by r²SCAN's step from its k-point to the true top, and the gap of 1.3 eV is HSE06's by our DFT code. These values leave out spin–orbit coupling, which narrows the ground state's gap by 0.03 eV.", "The study in r²SCAN has these doubts. A separate search, for the crystal's doping limits, found this defect lower, with a formation energy at the valence-band top of 5.62 eV at a charge of −4 and 6.52 eV at −5. So which charges are stable isn't settled, nor is any level or energy that this undercuts. The hybrid ran only on its structures, so a level beside a charge of −4 and −5 isn't settled here either.", "As the Fermi level rises through the gap, the defect's charge seems to go from +1 to −2, then −3. (+1/−2) lies 0.69 eV above the valence-band top and 0.61 eV below the conduction-band bottom. It takes more than one electron at once, but there the charge 0 lies 0.03 eV higher and −1 lies 0.01 eV higher, so near that a negative U isn't shown. (−2/−3) lies 0.88 eV above the valence-band top and 0.42 eV below the conduction-band bottom.", "Counting from the valence-band top, the study from r²SCAN's energies, in the same gap, has (+1/0) at 0.74 eV; (0/−1) at 0.74 eV; (−1/−2) at 0.74 eV; (−2/−3) at 0.88 eV.", "At a charge of +1, its 4 nearest Ru (at first 2.66 Å away) move about 0.05 Å inwards, and its 6 nearest Sb (at first 3.08 Å away) move about 0.05 Å outwards. At a charge of −2, with three unpaired electrons and 70% of the atoms' spin on four Ru, its 4 nearest Ru (at first 2.66 Å away) move about 0.1 Å outwards, and its 6 nearest Sb (at first 3.08 Å away) move about 0.05 Å inwards. At a charge of −3, with two unpaired electrons and 53% of the atoms' spin on two Ru, its 4 nearest Ru (at first 2.66 Å away) move about 0.15 Å outwards, and its 6 nearest Sb (at first 3.08 Å away) move about 0.05 Å inwards.", "The remaining notes are on the crystal's structure and ground state.", "Without spin–orbit coupling, a narrow gap in r²SCAN of a compound of Sb, Te, Hg or Tl can be too wide as well as too narrow."]}, "run_times": {"this_property": ["Our DFT code, r²SCAN single point (3 atoms, 6×6×6 k-mesh): 5 s on 4 vCPUs (AMD EPYC).", "Our DFT code, HSE06 single point with band energies (3 atoms, 6×6×6 k-mesh, bands at 3 k-points): 19 s on 16 vCPUs (AMD EPYC).", "Our DFT code, r²SCAN single point with band energies (3 atoms, 7×7×7 k-mesh, bands at 4 k-points): 5 s on 4 vCPUs (AMD EPYC).", "Our DFT code, r²SCAN DFPT Γ-point phonons, permittivity and Born charges with their ground state (3 atoms, 6×6×6 k-mesh, further k-points of its own for the field's response): 13 s on 4 vCPUs (AMD EPYC).", "pydefect, finite-size charge corrections, 23 runs: 2 to 3 s each on 4 vCPUs (Intel Xeon), summing to 50 s.", "Its runs, timed or not, include those on the perfect crystal, and the semilocal search for the defect's structures."]}}